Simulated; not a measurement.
{"formula": "SiSeS", "space_group": "Ima2", "property": "spin–orbit splittings at the band edges", "method": {"name": "r²SCAN with spin–orbit coupling", "program": "dft", "known_error": "In our tests on 11 semiconductors with no atom heavier than tellurium, r²SCAN's split-off energies were typically 5% under the measured ones (in Carrier and Wei, arXiv:cond-mat/0403409), while its gaps are usually too narrow, and its spin splittings have had only one test against measurement (Sakano et al., arXiv:1205.3005)."}, "notes": ["The bands, and so the gap, were made self-consistent with spin–orbit coupling, with no atom moved.", "Coordinates of k are in the reciprocal axes of the conventional cell.", "The remaining notes are on the crystal's structure and ground state.", "The gap in r²SCAN+rVV10 is typically 20 to 30% too narrow, by our tests."], "values": {"r²SCAN_gap_without_the_coupling_eV": 2.57, "r²SCAN_gap_with_the_coupling_eV": 2.56, "valence_top_at": "near k = (0, 0, 0.56)", "conduction_bottom_at": "near k = (0.08, 1, 0)", "valence_spin_splitting_meV": 0, "conduction_spin_splitting_meV": 4}, "structure": {"cell": {"a": 5.67, "b": 9.736, "c": 5.747}, "sites": [["Si", "4a", 0, 0, 0], ["Se", "4b", 0.25, 0.1278, 0.2209], ["S", "4b", 0.25, 0.6118, 0.2947]], "relaxed_in": "r²SCAN+rVV10", "starting_structure": "a calculated one from the Open Quantum Materials Database"}, "ground_state": {"method": "r²SCAN+rVV10", "program": "dft", "energy_above_hull_meV_per_atom": 18, "magnetic_order": "none"}, "notes_on_the_results": {"notes": ["Without the coupling, neither edge is a threefold level that lies clear of the other bands, so no split-off energy is given.", "Spins at the valence edge: the band's two branches lie within 1 meV of each other. The edge is a valley away from the k-points at which time reversal makes them meet, so it has no linear coefficient. Of such points the band comes nearest to the edge at the zone-boundary point k = (0, 0.5, 0.5), 40 meV lower, near which its branches part by 2αk, with α of 0.05 eV Å across [0 1 0] and next to nothing along it.", "Spins at the conduction edge: the band's two branches lie 3.8 meV apart. The edge lies 0.092 Å⁻¹ from the zone-boundary point k = (0, 1, 0), where time reversal makes them meet, and 4.4 meV lower than the band there. That is more than the splitting, so the edge has been moved by something else, and no linear coefficient describes it."]}, "run_times": {"this_property": ["r²SCAN single point, 2 runs (6 atoms): 6 s (72 k-points) and 9 s (245 k-points) on 4 vCPUs (AMD EPYC).", "r²SCAN single point with band energies, 2 runs (6 atoms, 72 k-points): 7 s (bands at 11 k-points) and 11 s (bands at 78 k-points) on 4 vCPUs (AMD EPYC).", "r²SCAN+SOC single point with band energies (6 atoms, 72 k-points, with a search for the band edges over many further k-points): 14 s on 16 vCPUs (AMD EPYC).", "Together these used 5.9 vCPU-minutes."]}}